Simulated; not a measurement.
{"material": "amorphous Ge₂₅As₂₄Te₅₁", "nominal_atomic_percent": {"As": 24.0, "Ge": 25.0, "Te": 51.0}, "how_its_cells_were_made": "A learned potential (a NEP) cooled 6 melts of about 100 atoms (starting temperature 1200 K) at 0.7 K/ps, under 0.3 GPa, and another, PET-MAD, annealed them. VASP, in r²SCAN+rVV10 without spin, then relaxed each glass's atoms and volume at 0 K. The melts were cooled under a load, which was chosen to bring six trial glasses near their measured densities. So fast a quench leaves more disorder than a real glass has, and the composition may really crystallise or unmix.", "cells": 6, "density": {"method": "The volume that VASP's r²SCAN+rVV10 gave after the learned potential's quench.", "known_error": "It was about 4% under the measured density in 32 chalcogenide glasses and films.", "g_per_cm3": 5.27}, "thermal_conductivity": {"method": "Calculated by the harmonic theory of Allen and Feldman, in r²SCAN+rVV10 without spin, by our plane-wave PAW DFT code. That relaxed each cell's atoms again at its volume, to 0.003 eV/Å, and found its force constants by perturbation theory, at 300 eV and Γ. They were interpolated to 4×4×4 wavevectors, with the long-ranged forces of the Born charges. Those forces are left out in cells 3 and 6, where the filled and empty levels at that k-point, which may be a defect's, lie within 0.5 eV, and the levels there are smeared by 0.05 eV. A mode's diffusivity sums its couplings to the others by the heat flux, and we gave that sum's delta function a Gaussian's standard deviation of 0.32 to 0.33 meV, which is four spacings of the lower half of the modes. The modes have Bose–Einstein statistics, and the structure is frozen at every temperature. Anharmonicity, the long free paths of sound waves, any electrons' heat and a film's interfaces are left out.", "known_error": "It usually reads low, and it failed its check on changes. For about 35 chalcogenide glasses and films at room temperature, it gave a median of about 0.75 of the measured value, and 0.6 to 1.15 for eight in ten. Most bulk selenides read about 0.7, as did Ge₂Sb₂Te₅, the best-measured film, while one laboratory's films and two Te-rich glasses mostly read high. It followed the changes among bulk Ge–Ga–Se glasses, but among like tellurides it did worse than assuming none. Other temperatures are unchecked, and many such glasses soften or crystallise below 600 K.", "numerical_tests": "In tests on about ten chalcogenide cells, another k-point moved the value at 300 K by up to 4%, and the recommended 500 eV by about 1% at most. Leaving out the Born charges' forces lowered it by 2 to 6%. VASP's force constants, with our own sum, gave 7% more in one cell. Twice the atoms moved GeSe₂'s by −1 ± 3%.", "at_300_k_w_per_m_k": 0.134, "its_standard_error_over_the_cells": 0.003, "by_cell_at_300_k_w_per_m_k": {"1": 0.136, "2": 0.137, "3": 0.125, "4": 0.139, "5": 0.125, "6": 0.143}, "thermal_diffusivity_at_300_k_mm2_per_s": 0.107, "by_temperature_w_per_m_k": {"100 K": 0.125, "150 K": 0.13, "200 K": 0.132, "250 K": 0.133, "300 K": 0.134, "400 K": 0.135, "500 K": 0.135, "600 K": 0.135}}, "minimum_thermal_conductivity": {"method": "Cahill and Pohl's formula, for comparison, with the speeds of sound from Voigt's averages of VASP's r²SCAN+rVV10 elastic constants. For those a learned potential proposed how the ions follow a strain.", "known_error": "It reads high. For about 35 chalcogenides, the value at 300 K was a median 1.3 times the measured one, and 1.1 to 2.1 for eight in ten. Such cells' Young's moduli average about 14% under the measured ones, so the speeds are probably a little low.", "longitudinal_and_transverse_speeds_km_per_s": [2.4, 1.3], "at_300_k_w_per_m_k": 0.27, "at_high_temperature_w_per_m_k": 0.28}, "thermodynamics": {"method": "Our harmonic sums over the same r²SCAN+rVV10 modes of our DFT code, at constant volume.", "known_error": "They weren't checked against measurements. They leave out anharmonicity, expansion, the glass transition and the configurational entropy.", "heat_capacity_j_per_g_k": {"100 K": 0.186, "150 K": 0.214, "200 K": 0.227, "250 K": 0.233, "300 K": 0.237, "400 K": 0.241, "500 K": 0.243, "600 K": 0.244}, "vibrational_entropy_at_300_k_j_per_k_and_mole_of_atoms": 44.5, "zero_point_energy_mev_per_atom": 22.7}, "vibrations": {"method": "Our sums over the same harmonic r²SCAN+rVV10 modes and Allen–Feldman diffusivities of our DFT code, with the cells pooled. A participation ratio is 1 where all atoms share a mode's energy equally.", "known_error": "They weren't checked against measurements. In four cells of various glasses, VASP's wavenumbers agreed within about 5 cm⁻¹ (root mean square). So small a cell describes the lowest band poorly, and overstates a localised mode's participation ratio.", "columns": ["per cent of the modes", "their mean diffusivity in mm²/s", "per cent of the conductivity at 300 K", "their mean participation ratio at Γ", "per cent of the infrared intensity at Γ, by the Born charges of cells 1, 2, 4 and 5"], "by_wavenumber_per_cm": {"0 to 20": [2.4, 0.5, 11.8, 0.28, 0.9], "20 to 40": [9.9, 0.276, 26.4, 0.41, 3.7], "40 to 60": [13.7, 0.193, 25.4, 0.43, 6.7], "60 to 80": [14.4, 0.133, 18.4, 0.44, 8.2], "80 to 100": [10.1, 0.088, 8.5, 0.38, 7.6], "100 to 120": [5.4, 0.039, 2.0, 0.22, 6.3], "120 to 140": [4.8, 0.024, 1.1, 0.15, 10.0], "140 to 160": [4.9, 0.02, 0.9, 0.13, 8.6], "160 to 180": [4.8, 0.016, 0.7, 0.1, 10.6], "180 to 200": [6.9, 0.017, 1.1, 0.11, 10.9], "200 to 220": [8.9, 0.025, 2.0, 0.15, 12.3], "220 to 240": [7.8, 0.018, 1.3, 0.12, 9.0], "240 to 260": [4.9, 0.013, 0.5, 0.08, 4.4], "260 to 280": [1.3, 0.002, 0.0, 0.03, 0.9]}}, "dielectric_response": {"method": "Perturbation theory in r²SCAN+rVV10 by our DFT code, on one shifted k-point, with the ions' part from the harmonic modes at Γ. One soft mode can dominate that part in a cell, so these are medians over cells 1, 2, 4 and 5.", "known_error": "These weren't checked against measurements, and defect levels in a quenched cell's gap can inflate them. In 99 chalcogenide cells the electronic constant was a median 6% above that of a method in VASP, and the static one 9%. In cells 1, 2, 4 and 5, the program warned that the k-points may be too few for this response.", "electronic_dielectric_constant": 16.9, "static_dielectric_constant": 28.7, "mean_born_charges_e": {"As": 0.36, "Ge": 1.94, "Te": -1.11}}, "run_times": ["r²SCAN+rVV10 relaxation, perturbation theory with a field and Allen–Feldman sums in our DFT code, 4 runs (100 atoms): 1,004 to 2,582 s each on 16 vCPUs (AMD EPYC).", "r²SCAN+rVV10 relaxation, perturbation theory and Allen–Feldman sums in our DFT code, 2 runs (100 atoms): 962 to 1,291 s each on 16 vCPUs (AMD EPYC)."]}